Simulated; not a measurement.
{"formula": "Bi3InO6", "space_group": "R-3", "property": "point defect", "of": {"defect": "interstitial H"}, "method": {"name": "HSE06 supercell at one k-point, with the atoms held where r²SCAN left them after a search in PBEsol, and corrected for its size", "program": "VASP 6.6.1, with our DFT code for the band gap and the permittivities, and pydefect 0.10.1 for the correction", "known_error": "Hydrogen's levels were 0.09 eV from measured ones on average in eight semiconductors, though in wide gaps it came out deep where a shallow state is also seen."}, "notes": ["Charges from +1 to −1 were calculated, in a supercell of 60 atoms whose images lie 10.3 Å apart. There, at one mean-value k-point, away from Γ, VASP relaxed twelve defect structures with PBEsol, and then, with r²SCAN, the best at each charge that the defect held. A relaxation stops, often at its first step in the second functional, once it is predicted to gain under 4 meV more in the first or 8 meV in the second, and that gain is counted. One that runs out of steps may have up to 50 meV left. The size correction (after Kumagai and Oba) uses a static permittivity of 15 to 28 by axis.", "Only its likeliest places were calculated, so a lower one may have been missed. Only the nearest neighbours are listed, so longer bonds may be left out.", "In such a compound of Bi, HSE06's gap may be too wide as well as too narrow, and the levels' depths err with it.", "The remaining notes are on the crystal's structure and ground state.", "With spin–orbit coupling a gap in r²SCAN is usually too narrow, so it needn't be nearer the real one than the gap without."], "structure": {"cell": {"a": 10.327, "c": 10.749}, "sites": [["Bi", "18f", 0.05, 0.2571, 0.2031], ["In", "3a", 0, 0, 0], ["In", "3b", 0, 0, 0.5], ["O", "18f", 0.0202, 0.1725, 0.8715], ["O", "18f", 0.0562, 0.2017, 0.3936]], "relaxed_in": "r²SCAN", "starting_structure": "a calculated one from the Alexandria database"}, "values": {"host_band_gap_eV": 3.38, "stable_charges": [1, -1], "transition_levels": [{"charges": "+1/-1", "above_valence_band_eV": 2.65, "below_conduction_band_eV": 0.74}]}, "ground_state": {"method": "r²SCAN", "program": "our DFT code", "energy_above_hull_meV_per_atom": 59, "magnetic_order": "none"}, "notes_on_the_results": {"notes": ["VASP then ran HSE06 on four of the defect's structures and on the perfect cell, with the atoms held. Those are the states that were stable in r²SCAN or might become so, and the hybrid hasn't tested any other charge. The valence-band top is the perfect cell's highest level, moved by r²SCAN's step from its k-point to the true top, and the gap of 3.4 eV is HSE06's by our DFT code. These values leave out spin–orbit coupling, which narrows the ground state's gap by 0.23 eV.", "As the Fermi level rises through the gap, the defect's charge goes from +1 to −1. (+1/−1) lies 2.65 eV above the valence-band top and 0.74 eV below the conduction-band bottom. It takes more than one electron at once (negative U), and there the charge 0 lies 0.49 eV higher.", "Counting from the valence-band top, the study from r²SCAN's energies, in the same gap, has (+1/−1) at 2.52 eV.", "At a charge of +1, it has 1 O at 0.99 Å. At a charge of −1, it has 1 Bi at 1.92 Å.", "The remaining notes are on the crystal's structure and ground state.", "Without spin–orbit coupling, a wide gap in r²SCAN of an oxide of Bi is typically within about 10% of the measured edge of absorption."]}, "run_times": {"this_property": ["Our DFT code, r²SCAN single point (20 atoms, 54 k-points): 14 s on 4 vCPUs (Intel Xeon Platinum 8488C).", "Our DFT code, HSE06 single point with band energies (20 atoms, 54 k-points, bands at 3 k-points): 2.9 min on 16 vCPUs (AMD EPYC).", "Our DFT code, r²SCAN single point with band energies (20 atoms, 81 k-points, bands at 4 k-points): 11 s on 4 vCPUs (Intel Xeon 6975P-C).", "Our DFT code, r²SCAN DFPT Γ-point phonons, permittivity and Born charges with their ground state (20 atoms, 54 k-points, further k-points of its own for the field's response): 74 s on 16 vCPUs (AMD EPYC).", "pydefect, finite-size charge corrections, 18 runs: 2 to 3 s each on 4 vCPUs, summing to 41 s.", "Its runs, timed or not, include those on the perfect crystal, and the semilocal search for the defect's structures."]}}